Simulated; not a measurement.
{"formula": "Sr8SbAs5", "space_group": "I-4", "property": "Bader charges", "method": {"name": "r²SCAN+rVV10, with Bader's analysis of the density", "program": "our DFT code", "known_error": "In our tests on over 100 crystals, our DFT code's and VASP's mean charges of an element differed by 0.01 e in the median, and by about 0.3 e at most, in perchlorates, where our DFT code's match a calculation with all the electrons."}, "notes": ["A Bader charge is not an oxidation state: in a salt it's usually smaller, and in an alloy it also counts how the atoms share the space.", "Our own script averages the atoms' charges, and gives any maximum of the density on a bond between two like atoms of a non-metal or metalloid to those atoms.", "Electrons between the atoms, as in an electride, count as an atom's unless the density has a maximum there.", "The values leave out spin–orbit coupling."], "structure": {"cell": {"a": 9.528, "c": 9.458}, "sites": [["Sr", "8g", 0.0695, 0.1845, 0.3097], ["Sr", "8g", 0.0736, 0.3298, 0.9438], ["Sb", "2a", 0, 0, 0], ["As", "2c", 0, 0.5, 0.25], ["As", "8g", 0.1274, 0.2512, 0.627]], "relaxed_in": "r²SCAN+rVV10", "starting_structure": "a calculated one from the Alexandria database"}, "values": {"mean_charges_e": {"Sr": 1.38, "Sb": -1.71, "As": -1.86}, "mean_basin_volumes_Å3": {"Sr": 20.6, "Sb": 49.2, "As": 43.1}}, "ground_state": {"method": "r²SCAN+rVV10", "program": "our DFT code", "energy_above_hull_meV_per_atom": 50, "magnetic_order": "none"}, "notes_on_the_results": {"notes": ["The remaining notes are on the crystal's structure and ground state.", "The ground state's Fermi level lies about 0.5 eV below a gap of about 1.8 eV, with 2 holes between them for every 14 atoms."]}, "run_times": {"this_property": ["Our DFT code, r²SCAN+rVV10 single point with Bader charges (14 atoms, 6×6×6 k-mesh): 27 s on 16 vCPUs (AMD EPYC)."]}}